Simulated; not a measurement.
{"property": "migration barrier, by several methods", "host": "Y3Al5O12", "host_structure": "garnet", "defect": "interstitial Cu", "charge": 1, "unpaired_electrons": 0, "definition": "The highest point of the lowest path that was found on which the guest can travel without end in at least one direction, counted from the defect's lowest form (a form is a relaxed local minimum), at a fixed charge and spin. As for diffusion in equilibrium, the path needn't pass through that form, though a guest that starts there has to get out of it first. The guest may take a host atom's site while that atom stays beside it (within 3.3 Å for the lowest form, unless the path has a lower one, and about 4.7 Å on the way, or 0.3 Å more in the larger cell). It leaves out the energy to form the defect, and any trapping at others. That path is r²SCAN's, for travel in all three dimensions. A rough first look in r²SCAN tried the charges +2, +1 and 0. This one was taken as the lowest of those over part of the gap. It needn't be the stable one at a given Fermi level.", "in_every_method": "The structures are r²SCAN's, in fixed supercells on the host's r²SCAN lattice, and the other methods' values are at those. A method shares the doubts of those that it builds on. There is no zero-point, thermal or spin–orbit term, and the two functionals have no added dispersion term. The values are for supercells with no spin polarisation, and a state with opposite moments on two parts of the defect can be lower. A charged cell has a uniform background, and no correction, which would nearly cancel in a barrier.", "check_against_measurements": "The only measured barriers of interstitials in oxides were of H, Li and He in TiO₂, SnO₂ and In₂O₃. The methods agreed far better with each other than with those. The search can miss a lower form or path, which no later method would mend, and a measured barrier can include trapping or be along a harder direction.", "methods": [{"method": "r²SCAN", "program": "dft", "how": "Plane-wave PAW DFT, on the host's r²SCAN lattice, with the supercell fixed and all atoms free. Forms were relaxed from many starts and joined by climbing-image elastic bands, in r²SCAN at 420 eV, in 80 sites with one mean-value k-point. The search then went on from its low forms and hops in 320 sites with the Γ point. In all it took 101 relaxations and 56 bands in r²SCAN. r²SCAN's barrier is from single points on the deciding structures, at 520 eV with one mean-value k-point. Those runs were made earlier, and aren't among the times below.", "known_error": "It missed 5 measured barriers in oxides by 0.42 eV on average (at worst 1.16 too low).", "barrier_eV": 0.41}, {"method": "HSE06", "program": "dft", "how": "r²SCAN's value, plus the change from r²SCAN to HSE06 in self-consistent single points, in 80 sites at 520 eV with one mean-value k-point.", "known_error": "It missed 5 measured barriers in oxides by 0.44 eV on average (at worst 1.17 too low).", "barrier_eV": 0.4}, {"method": "RPA+ on r²SCAN's orbitals", "program": "dft", "how": "r²SCAN's value, plus the change from r²SCAN to exact exchange with random-phase correlation and a local short-range correction, evaluated once on r²SCAN's orbitals. That is for the whole cell of 80 sites at 500 eV, without the cores' correlation, at the one k-point (½, ½, 0).", "known_error": "It missed 5 measured barriers in oxides by 0.47 eV on average (at worst 1.16 too low). Another k-point moved its change by up to 0.24 eV in a test with a small gap, and by 0.03 or less in four others.", "barrier_eV": 0.47, "each_run_with_its_scf": ["8.5 minutes on 32 vCPUs, with 16 GiB", "8.9 minutes on 32 vCPUs, with 16 GiB"]}, {"method": "RPA+ on HSE06's orbitals", "program": "dft", "how": "HSE06's value, plus the change from HSE06 to exact exchange with random-phase correlation and a local short-range correction, evaluated once on HSE06's orbitals. That is for the whole cell of 80 sites at 500 eV, without the cores' correlation, at the one k-point (½, ½, 0).", "known_error": "It missed 5 measured barriers in oxides by 0.47 eV on average (at worst 1.16 too low). Other k-points moved its change by up to 0.05 eV in five hops in Si and Ge.", "barrier_eV": 0.46, "each_run_with_its_scf": ["11.9 minutes on 32 vCPUs, with 25 GiB", "13.9 minutes on 32 vCPUs, with 25 GiB"]}, {"method": "CCSD(T) embedded in RPA+", "program": "dft", "how": "The value in RPA+ on HSE06's orbitals, plus the change when coupled cluster with singles, doubles and perturbative triples replaces it for 50 electrons on and around 1 Cu, 3 O, 2 Al and 1 Y, in the same cell and at the same k-point. It keeps about 8 to 11 virtual natural orbitals for each occupied one, with an MP2 correction for more. The rest of the crystal stays in RPA+.", "known_error": "It missed 5 measured barriers in oxides by 0.46 eV on average (at worst 1.13 too low). A larger region or more virtual orbitals moved it by up to 0.03 eV in five simple closed-shell hops.", "barrier_eV": 0.47, "each_run_with_its_scf_and_rpa": ["26.4 minutes on 32 vCPUs, with 27 GiB", "25.2 minutes on 32 vCPUs, with 28 GiB"]}], "warnings_in_those_runs": {"correlation_precision": "With these settings, the correlated method runs partly below double precision."}, "structures": {"about": "r²SCAN's places in the smaller cell, in Å, of the atoms near the change, at the minimum and then at the saddle, where like atoms are paired by nearness. The saddle needn't lie beside the minimum, so the arrows needn't show a single hop, and an atom's periodic image may be nearer to the guest than the place that is shown. A star marks CCSD(T)'s region.", "unit_cell_ang": [[12.009, 0.0, 0.0], [0.0, 12.009, 0.0], [0.0, 0.0, 12.009]], "supercell_ang": [[-6.005, 6.005, 6.005], [6.005, -6.005, 6.005], [6.005, 6.005, -6.005]], "atoms": ["Cu* 0.00 0.00 0.00 → 0.56 -0.03 1.25", "O* -0.36 1.12 1.32 → -0.76 1.09 0.73", "O* 0.35 -1.32 -1.13 → 0.31 -1.04 -1.03", "Al* -1.66 -0.08 1.74 → -1.85 -0.08 1.53", "O* 2.11 -0.40 1.16 → 2.30 -0.64 1.18", "Al* 1.52 1.51 1.62 → 1.76 1.84 1.69", "Y* -1.54 2.98 1.56 → -1.62 2.98 1.52", "O 1.18 0.82 3.37 → 1.20 0.97 3.27", "Y -0.01 1.80 -1.80 → -0.03 1.49 -1.47", "O -0.92 -1.23 2.82 → -0.98 -1.13 2.70", "Al 1.65 -1.75 0.07 → 1.57 -1.78 0.00", "O -2.12 -1.16 0.39 → -2.23 -1.27 0.32", "O 0.92 3.27 1.92 → 0.87 3.35 1.91", "O -1.85 2.68 -0.83 → -1.93 2.72 -0.89", "O -2.81 1.12 2.22 → -2.86 1.12 2.24", "Al -1.53 -1.62 -1.51 → -1.52 -1.58 -1.45", "O 1.76 2.04 -0.26 → 1.88 2.05 -0.15", "O -1.77 0.26 -2.05 → -1.85 0.22 -2.03", "Y 1.49 -1.57 3.07 → 1.67 -1.75 3.09", "O 0.91 -2.82 1.23 → 0.87 -2.86 1.19", "O -1.10 2.65 3.92 → -1.11 2.66 3.89", "Al -2.97 1.43 -1.42 → -2.99 1.42 -1.42", "Al 0.01 1.44 4.54 → 0.01 1.46 4.51"]}, "run_times": ["r²SCAN single point, in the DFT code, 2 runs (81 atoms): 9 s each on 16 vCPUs (AMD EPYC).", "HSE06 single point, in the DFT code, 2 runs (81 atoms): 32 s each on 16 vCPUs (AMD EPYC).", "RPA+ single point on r²SCAN's orbitals, in the DFT code, 2 runs (81 atoms): 514 to 535 s each on 32 vCPUs (AMD EPYC).", "RPA+ single point on HSE06's orbitals, in the DFT code, 2 runs (81 atoms): 719 to 840 s each on 32 vCPUs (AMD EPYC).", "CCSD(T) within RPA+ single point on HSE06's orbitals, in the DFT code, 2 runs (81 atoms): 1,512 to 1,588 s each on 32 vCPUs (AMD EPYC)."]}